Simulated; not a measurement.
{"formula": "AgAuTe2", "space_group": "Immm", "property": "one free layer's structure and bands, and the energy to peel it off the crystal", "method": {"name": "r²SCAN+rVV10", "program": "dft", "known_error": "In our tests its exfoliation energies lay within the wide scatter of measurements for three crystals and 35% under the one measurement for a fourth, and of gapless layers only graphene has been compared, whose work function it put 0.3 eV too low."}, "notes": ["The layer's values leave out spin–orbit coupling.", "The shortest contact between the crystal's layers is Te–Te.", "The layer was relaxed with about 14 Å of vacuum between its images, keeping its symmetry, and wasn't tested for distortions or unstable vibrations. Its cell is converged to about 0.3% by its stress, with any steps made between relaxations in fixed cells.", "The space group and the ground state are the bulk crystal's, as are the sizes of the errors in the later notes, though their warnings about the method hold for the layer too."], "structure": {"free_layer": {"layer_group_in_its_standard_setting": "pmmm", "cell": {"a": 4.009, "b": 4.41, "gamma": 90.0}, "columns": ["element", "x", "y", "height_Å"], "atoms": [["Ag", 0.0, 0.0, 0.0], ["Au", 0.5, 0.5, 0.0], ["Te", 0.0, 0.5, -1.843], ["Te", 0.0, 0.5, 1.843]], "relaxed_in": "r²SCAN+rVV10"}, "bulk_crystal": {"cell": {"a": 4.061, "b": 4.399, "c": 11.819}, "sites": [["Ag", "2a", 0, 0, 0], ["Au", "2c", 0.5, 0.5, 0], ["Te", "4j", 0.5, 0, 0.3438]], "relaxed_in": "r²SCAN+rVV10", "starting_structure": "a calculated one from the Alexandria database"}}, "values": {"exfoliation_energy_meV_per_Å2": 32.5, "exfoliation_energy_meV_per_atom": 145, "layer_band_gap_eV": 0.0, "layer_states_at_fermi_level_per_eV_per_atom": 0.49, "layer_work_function_eV": 4.43, "layer_magnetic_order": "none", "layer_thickness_between_outermost_nuclei_Å": 3.69, "layer_strain_when_freed_percent": {"least": -1.3, "greatest": 0.3}, "layer_spacing_in_the_crystal_Å": 5.91, "shortest_contact_between_layers_Å": 3.72}, "ground_state": {"method": "r²SCAN+rVV10", "program": "dft", "energy_above_hull_meV_per_atom": 52, "magnetic_order": "none"}, "run_times": {"this_property": ["r²SCAN+rVV10 single point, 3 runs (4 atoms, 2,002 k-points): 15 to 22 s each on 16 vCPUs (AMD EPYC), summing to 57 s.", "r²SCAN+rVV10 single point, 4 runs (4 atoms, 182 k-points, cell with vacuum): from 20 s to 32 s (spin-polarised) on 4 vCPUs (AMD EPYC), summing to 1.7 min.", "r²SCAN+rVV10 relaxation in a fixed cell, 4 runs (4 atoms, 182 k-points, cell with vacuum): from 10 s to 13 s (both of those: 5 steps) on 16 vCPUs (AMD EPYC), summing to 46 s.", "r²SCAN+rVV10 single point with band energies (4 atoms, 182 k-points, bands at 160 k-points, cell with vacuum): 10 s on 16 vCPUs (AMD EPYC).", "Together these used 37 vCPU-minutes."]}}